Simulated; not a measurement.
{"formula": "MgHfPd3", "space_group": "Cm", "property": "electric field gradients and quadrupole couplings", "method": {"name": "r²SCAN", "program": "our DFT code", "known_error": "In our tests on 74 crystals, 83 quadrupole couplings of various elements lay typically 10% from the measured ones, and within 25% four times in five, though small ones can be far off."}, "notes": ["The gradients are for atoms at rest. Vzz is the tensor's principal value of largest size. A coupling is the size of eQVzz/h, for the isotope's tabulated quadrupole moment Q (Stone, IAEA, INDC(NDS)-0833, 2021). A site's number counts its element's sites in the structure's order.", "Spin–orbit coupling is left out, which can move the gradients at and beside Hf. In our tests it moved some heavy elements' by next to nothing, and Bi's in Bi₂Se₃ by over half."], "caution": "Some of these results are doubtful; see the notes after them.", "values": {"sites": {"Mg": {"Vzz_1e21_V_per_m2": 0.32, "asymmetry": 0.51, "Vzz_axis": "at 84° to its shortest bond (to Pd)", "isotope": "25Mg", "quadrupole_coupling_size_MHz": 1.52, "highest_NQR_line_MHz": 0.436}, "Hf": {"Vzz_1e21_V_per_m2": 6.87, "asymmetry": 0.29, "isotope": "177Hf", "quadrupole_coupling_size_MHz": 560, "highest_NQR_line_MHz": 119}, "Pd1": {"Vzz_1e21_V_per_m2": -5.57, "asymmetry": 0.66, "isotope": "105Pd", "quadrupole_coupling_size_MHz": 88.8, "highest_NQR_line_MHz": 24.9}, "Pd2": {"Vzz_1e21_V_per_m2": -11.9, "asymmetry": 0.6, "isotope": "105Pd", "quadrupole_coupling_size_MHz": 190, "highest_NQR_line_MHz": 53.6}, "Pd3": {"Vzz_1e21_V_per_m2": -5.47, "asymmetry": 0.3, "isotope": "105Pd", "quadrupole_coupling_size_MHz": 87.3, "highest_NQR_line_MHz": 25.7}}}, "structure": {"cell": {"a": 9.037, "b": 3.844, "c": 6.321, "beta": 131.73}, "sites": [["Mg", "2a", 0, 0, 0], ["Hf", "2a", 0.1481, 0, 0.5781], ["Pd", "2a", 0.374, 0, 0.1695], ["Pd", "2a", 0.5671, 0, 0.7865], ["Pd", "2a", 0.7687, 0, 0.3991]], "relaxed_in": "r²SCAN", "starting_structure": "a calculated one from the Alexandria database"}, "ground_state": {"method": "r²SCAN", "program": "our DFT code", "energy_above_hull_meV_per_atom": 95, "magnetic_order": "none"}, "notes_on_the_results": {"notes": ["The gradient at Pd1, Pd2 and Pd3 is what is left of large parts that cancel. In our repeats of gradients over 0.3 × 10²¹ V/m² that passed our other checks, our DFT code's and VASP's sizes differed by over a quarter at 3 of 36 sites of Pd and 12 of 55 of Pt.", "At Hf, Pd1, Pd2 and Pd3, a coarser mesh of k-points may change the gradient by up to a quarter, or by 0.04 × 10²¹ V/m² where it is small."]}, "run_times": {"this_property": ["Our DFT code, r²SCAN single point with electric field gradients, 2 runs (5 atoms): 23 s (2,400 k-points) and 72 s (4,680 k-points) on 16 vCPUs (Intel Xeon)."]}}